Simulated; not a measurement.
{"formula": "Ag2H2P2O7", "space_group": "Fddd", "property": "Bader charges", "method": {"name": "r²SCAN, with Bader's analysis of the density", "program": "our DFT code", "known_error": "In our tests on over 100 crystals, our DFT code's and VASP's mean charges of an element differed by 0.01 e in the median, and by about 0.3 e at most, in perchlorates, where our DFT code's match a calculation with all the electrons."}, "notes": ["Sites are numbered by element in the order of the structure's list, and are given only where an element's atoms differ by 0.05 e or more.", "A Bader charge is not an oxidation state: in a salt it's usually smaller, and in an alloy it also counts how the atoms share the space.", "Our own script averages the atoms' charges, and gives any maximum of the density on a bond between two like atoms of a non-metal or metalloid to those atoms.", "The remaining notes are on the crystal's structure and ground state.", "r²SCAN puts Cu's and Ag's filled d levels too high, so such a compound's gap is typically 0.8 to 1.5 eV too narrow, and can close."], "values": {"mean_charges_e": {"Ag": 0.76, "H": 0.67, "P": 3.87, "O": -1.51}, "charges_of_unlike_sites_e": {"O1": -1.61, "O2": -1.5, "O3": -1.5, "O4": -1.49}, "mean_basin_volumes_Å3": {"Ag": 19.1, "H": 1.1, "P": 2.9, "O": 14.7}}, "structure": {"origin_choice": 2, "cell": {"a": 7.07, "b": 12.284, "c": 27.544}, "sites": [["Ag", "32h", 0.0225, 0.2668, 0.4236], ["H", "16f", 0.125, 0.4424, 0.125], ["H", "16g", 0.125, 0.125, 0.5102], ["P", "32h", 0.031, 0.0197, 0.3024], ["O", "16g", 0.125, 0.125, 0.2778], ["O", "32h", 0.0312, 0.0444, 0.7423], ["O", "32h", 0.075, 0.2862, 0.3341], ["O", "32h", 0.1081, 0.3088, 0.6682]], "relaxed_in": "r²SCAN", "starting_structure": "a measured one from the Crystallography Open Database"}, "ground_state": {"method": "r²SCAN", "program": "our DFT code", "energy_above_hull_meV_per_atom": 0, "magnetic_order": "none"}, "run_times": {"this_property": ["Our DFT code, r²SCAN single point with Bader charges (52 atoms, 81 k-points): 36 s on 16 vCPUs (AMD EPYC)."]}}